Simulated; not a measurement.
{"formula": "RuOsP4", "space_group": "P2/m", "property": "effective masses", "method": {"name": "r²SCAN without spin–orbit coupling or phonons, as the bare bands' conductivity masses, averaged over each edge's carriers at 300 K", "program": "The DFT code and BoltzTraP2 26.3.1", "known_error": "We have no test on the edges of a gap that may lie between d levels, whose masses depend strongly on the functional."}, "notes": ["A carrier's mass is the harmonic mean over directions.", "The distance to the next band is the least at one k-point, among the states within 0.1 eV of the edge.", "Coordinates of k are in the reciprocal axes of the conventional cell."], "values": {"electron_mass_mₑ": 0.78, "electron_masses_by_direction_mₑ": {"at 11° from the normal to the bc plane": 0.45, "along b": 1.1, "at 11° from c": 1.5}, "electron_density_of_states_mass_mₑ": 1.5, "effective_density_of_conduction_states_at_300_K_per_cm3": 4.5e+19, "conduction_bottom_at": "near k = (0, 0.2, 0)", "distance_to_the_next_conduction_band_eV": 0.35, "hole_mass_mₑ": 0.47, "hole_masses_by_direction_mₑ": {"at 8° from [101]": 0.34, "along b": 0.47, "at 16° from [10−1]": 0.74}, "hole_density_of_states_mass_mₑ": 0.73, "effective_density_of_valence_states_at_300_K_per_cm3": 1.6e+19, "valence_top_at": "near k = (0.5, 0.15, −0.5)", "distance_to_the_next_valence_band_eV": 0.11}, "structure": {"cell": {"a": 5.108, "b": 2.922, "c": 5.906, "beta": 90.06}, "sites": [["Ru", "1a", 0, 0, 0], ["Os", "1h", 0.5, 0.5, 0.5], ["P", "2m", 0.1628, 0, 0.6272], ["P", "2n", 0.3367, 0.5, 0.1264]], "relaxed_in": "r²SCAN", "starting_structure": "a calculated one from the Open Quantum Materials Database"}, "ground_state": {"method": "r²SCAN", "program": "dft", "energy_above_hull_meV_per_atom": 0, "magnetic_order": "none"}, "notes_on_the_results": {"notes": ["The remaining notes are on the crystal's structure and ground state.", "At its size, the gap in r²SCAN is typically 20 to 40% too narrow, by our tests, and can be under half the real one."]}, "run_times": {"this_property": ["r²SCAN single point with band energies, 5 runs (6 atoms, 252 k-points): from 11 s (bands at 168 k-points) to 22 s (bands at 289 k-points) on 4 vCPUs (Intel Xeon), summing to 89 s.", "BoltzTraP2, band interpolation and Boltzmann transport (6 atoms, 4 bands, 685 irreducible k-points): 18 s on 4 vCPUs (AMD EPYC).", "Together these used 7.1 vCPU-minutes."]}}